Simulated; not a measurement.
{"formula": "Ba2TbNbO6", "space_group": "I4/m", "property": "surface energy and band edges", "of": {"face": "(1 0 0)", "termination": "O, with O at 0.19 Å and Ba2TbNbO2 at 1.40 Å beneath it as cut"}, "method": {"name": "r²SCAN on a slab, with HSE06 for the band edges that are marked so", "program": "our DFT code", "known_error": "In our tests on ten faces, ionisation energies were on average 0.4 eV off in HSE06 and 0.8 in r²SCAN, and up to 1.1 and 1.7 too low (MgO), and seven faces' affinities 0.3 and 0.4 eV off on average, and up to 0.9 and 1.2; the surface energy is untested."}, "notes": ["The band edges are the crystal's own, and leave out the face's states in the gap.", "The cut parts a slightly buckled plane of atoms, and a face that ends in the whole plane can have very different values.", "The cut breaks 23.6 Ba–O (2.99 to 3.19 Å), 3.9 Nb–O (2.00 Å) and 3.9 Tb–O (2.26 Å) bonds per nm², for the two new faces together.", "The band edges leave out the 4f levels of Tb, which may really lie in the gap and set the ionisation energy or the affinity.", "The slab is bare and stoichiometric. A learned potential (PET-OMat) chose its cut and starting positions, from which r²SCAN relaxed it, with its middle held. A reconstruction may have been missed.", "The remaining notes are on the crystal's structure and ground state.", "Tb is calculated as trivalent, with its 4f electrons held in the core, so their moment and levels are left out. Its PAW file is pslibrary's, regenerated with an added f projector that was set by agreement with VASP.", "Tb's filled 4f level can really lie above the anions' bands, and narrow the gap greatly.", "The gap in r²SCAN is usually too narrow, unless a real 4f level lies inside it."], "values": {"surface_energy_J_per_m2": 1.14, "ionisation_energy_eV": 6.1, "electron_affinity_eV": 2.5, "ionisation_energy_hse06_eV": 6.77, "electron_affinity_hse06_eV": 2.17, "gap_at_face_eV": 3.24, "filled_surface_states_above_valence_top_eV": 0.37, "tensile_surface_stress_averaged_over_directions_N_per_m": 0.2, "outer_atoms_move_out_from_slab_middle_A": {"O": -0.37}}, "structure": {"cell": {"a": 5.975, "c": 8.518}, "sites": [["Ba", "4d", 0, 0.5, 0.25], ["Tb", "2a", 0, 0, 0], ["Nb", "2b", 0, 0, 0.5], ["O", "4e", 0, 0, 0.2651], ["O", "8h", 0.2343, 0.2967, 0]], "relaxed_in": "r²SCAN", "starting_structure": "a measured one from the Crystallography Open Database", "slab": {"atoms": 60, "thickness_A": 17.9, "surface_cell": {"a": 5.98, "b": 8.52, "gamma": 90.0}}}, "ground_state": {"method": "r²SCAN", "program": "our DFT code", "energy_above_hull_meV_per_atom": 0, "magnetic_order_without_4f_moments": "none"}, "run_times": {"this_property": ["The learned potential PET-OMat, first guess at the structure, which DFT may not use (10 atoms): 8 s on 4 vCPUs (AMD EPYC).", "The learned potential PET-OMat, screening and relaxations of candidate slabs, 3 runs (at most 128 atoms): from 56 s (1 face) to 9.0 min (12 faces) on 16 vCPUs (Intel Xeon), summing to 11 min.", "Our DFT code, r²SCAN single point, 6 runs (cell with vacuum): from 13 s (40 atoms, 12 k-points) to 24 s (60 atoms, 12 k-points) on 16 vCPUs (Intel Xeon), summing to 1.8 min.", "Our DFT code, r²SCAN single point, 8 runs: from 10 s (10 atoms, 96 k-points) to 46 s (40 atoms, 6 k-points, cell with vacuum) on 4 vCPUs (Intel Xeon), summing to 3.8 min.", "Our DFT code, r²SCAN relaxation in a fixed cell, 6 runs (cell with vacuum): from 11 s (30 atoms, 9 k-points, 6 steps) to 44 s (50 atoms, 9 k-points, 8 steps) on 16 vCPUs, summing to 2.5 min.", "Our DFT code, r²SCAN single point with band energies, 3 runs (cell with vacuum): from 18 s (50 atoms, 16 k-points, bands at 20 k-points) to 53 s (60 atoms, 12 k-points, bands at 22 k-points) on 16 vCPUs, summing to 99 s.", "Our DFT code, r²SCAN single point with band energies (10 atoms, 4×4×4 k-mesh, bands at 1 k-point): 7 s on 4 vCPUs (Intel Xeon).", "Our DFT code, HSE06 single point with band energies (10 atoms, 4×4×4 k-mesh, bands at 2 k-points): 29 s on 16 vCPUs (AMD EPYC).", "Our DFT code, HSE06 single point, 3 runs (cell with vacuum): from 1.7 min to 4.9 min (both of those: 30 atoms, 9 k-points) on 16 vCPUs, summing to 11 min.", "Together these used 7.9 vCPU-hours.", "These runs were for 3 cuts of its faces together."]}}